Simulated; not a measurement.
{"property": "how strain changes a hop's barrier", "host": "fcc Al", "formula": "Al", "defect": "Ag on a site of Al paired with a vacancy of Al", "symbol": "Ag_Al–v_Al", "method": "Plane-wave PAW DFT, in a supercell of 108 sites with 6×6×6 k-points, Methfessel–Paxton smearing of 0.2 eV and the defect's own symmetry, at 0 K and without vibrations, dispersion or spin–orbit coupling. The starts are the lowest form and the highest saddle of the lowest path for long-range travel that a search with elastic bands had found in r²SCAN, without strain and with an older build. That path keeps the vacancy within 4.0 Å of the guest. PBEsol relaxed the atoms to 0.005 eV/Å without strain, and to 0.01 at each strain of the series. The saddle, to twice those forces, came from a minimum-mode search on 2×2×2 k-points that tested its curvature and order once but not its ends, and was mostly followed by relaxations across that mode and our own Newton steps along it. r²SCAN and RPBE each moved the atoms again, without strain. Each method has its own lattice and elastic constants, and its cutoff's middle is 390 eV in PBEsol, 450 eV in r²SCAN and 390 eV in RPBE. Each relaxed cell was searched for lower electronic states of that symmetry. A strained one starts from the unstrained structure and magnetic order, so another form may come lower under strain. Dipoles come from the stress less the perfect supercell's, averaged over the defect's own symmetry.", "known_error": "This kind missed its check against measurements. The main methods missed five measured migration volumes, all small and four of them in metals, by 93% of their mean size on average, and one in its sign. PBEsol came within 15% on average of ten activation volumes of diffusion in Cu, Ag, Au and Al, but those are mostly the vacancy's formation. Five interstitials' anisotropies at rest in bcc metals came within 4% on average, though four were measured only as one range. No compound or saddle's anisotropy was checked. The k-mesh suits the barrier and the migration volume, in which its error mostly cancels, but is coarse for each state's own relaxation volume and dipole. ", "definitions": "Strain and stress are positive in tension. The conventional cell's a lies along x and its b in the plane of x and y, and tensors are listed as xx, yy, zz, yz, xz and xy. The elastic dipole is minus the formation energy's slope in the strain, with the atoms' chemical potentials fixed. The relaxation volume is that energy's slope in the pressure, where 1 Å³ is 6.24 meV/GPa. It's the crystal's change of volume at a fixed number of sites. An atom's listed neighbours are only its nearest, and may leave out bonds that are over about a tenth longer. So these volumes and the series leave out the new site that a vacancy's atom may take elsewhere, which its formation volume and enthalpy would include. The barrier is the saddle's energy over the lowest form's, which needn't lie beside it, and leaves out the defect's formation. The migration dipole is the saddle's less the mean over the lowest form's orientations, and a positive migration volume means that pressure raises the barrier. Under biaxial strain the crystal is a film on the named plane with a free face, and under uniaxial stress a bar along the named direction with free sides, both by linear elasticity. Slopes are for the printed orientation under each equivalent plane or direction. The series takes at each sign the one that lowers the energy most, as if the defect could turn, and does so for the form and the saddle separately, so it gives the easiest copy of this hop, which needn't be enough for long-range travel. The barrier's slopes hold only while a strain splits the lowest form's orientations by less than kT.", "notes": [], "host_crystal": {"space_group": "Fm-3m", "a_b_c_Å": {"PBEsol": [4.015, 4.015, 4.015], "r²SCAN": [3.994, 3.994, 3.994], "RPBE": [4.065, 4.065, 4.065]}, "volume_per_atom_Å3": {"PBEsol": 16.18, "r²SCAN": 15.93, "RPBE": 16.8}, "bulk_modulus_GPa": {"PBEsol": 82, "r²SCAN": 92, "RPBE": 76}, "elastic_constants_in_PBEsol_GPa": {"C11": 118, "C12": 64, "C44": 36}}, "lowest_form": {"structure_in_PBEsol": {"point_group_within_0.04_Å": "mm2", "in_words": "One Ag has 11 Al at 2.78 to 2.89 Å, and lies on a site of Al, which in the perfect crystal has 12 neighbours at a mean 2.84 Å. A site of Al, which in the perfect crystal has 12 neighbours at a mean 2.84 Å, is empty, with 11 Al at 2.78 to 2.81 Å and 1 Ag at 2.79 Å from its middle.", "nearest_atoms_Å": ["Ag -0.98 -0.98 0.00", "Al 0.99 -0.98 1.96", "Al -0.98 0.99 1.96", "Al 0.99 -0.98 -1.96", "Al -0.98 0.99 -1.96", "Al 0.98 2.96 1.97", "Al 2.96 0.98 1.97", "Al 0.98 2.96 -1.97", "Al 2.96 0.98 -1.97", "Al 2.96 2.96 0.00", "Al -0.99 2.98 0.00", "Al 2.98 -0.99 0.00", "Al -3.03 0.99 0.00", "Al 0.99 -3.03 0.00", "Al -3.03 -1.02 2.01", "Al -1.02 -3.03 2.01", "Al -3.03 -1.02 -2.01", "Al -1.02 -3.03 -2.01", "Al -3.03 -3.03 0.00"]}, "Bader_charges_and_volumes_in_PBEsol": "Ag -1.18 e and 23.3 Å³", "elastic_dipole_eV": {"PBEsol": [-2.3, -2.3, -3.1, 0.0, 0.0, -0.1], "r²SCAN": [-1.5, -1.5, -2.0, 0.0, 0.0, -0.1], "RPBE": [-1.5, -1.5, -1.8, 0.0, 0.0, -0.1]}, "relaxation_volume_Å3": {"PBEsol": -5.0, "r²SCAN": -2.9, "RPBE": -3.4}}, "saddle": {"structure_in_PBEsol": {"point_group_within_0.04_Å": "m", "in_words": "One Ag has 1 Al at 2.58 Å and 9 Al at 2.76 to 2.86 Å, and lies on a site of Al, which in the perfect crystal has 12 neighbours at a mean 2.84 Å. One Al lies between the sites, with 1 Ag at 2.58 Å and 3 Al at 2.61 Å. A site of Al, which in the perfect crystal has 12 neighbours at a mean 2.84 Å, is empty, with 10 Al at 2.74 to 2.97 Å and 1 Ag at 2.96 Å from its middle. A second has the same distances.", "nearest_atoms_Å": ["Ag -1.59 -0.79 -0.79", "Al 0.52 0.26 0.26", "Al 2.69 -0.77 -0.77", "Al -1.61 1.32 1.32", "Al 2.68 1.30 1.30", "Al 0.53 3.19 1.22", "Al 0.53 1.22 3.19", "Al -3.50 -2.77 -0.74", "Al -3.50 -0.74 -2.77", "Al 0.55 -2.68 -0.70", "Al 0.55 -0.70 -2.68", "Al 0.53 -2.70 3.23", "Al 0.53 3.23 -2.70", "Al -1.45 -2.70 1.27", "Al -1.45 1.27 -2.70", "Al -1.47 -2.76 -2.76", "Al 2.53 3.24 -0.74", "Al 2.53 -0.74 3.24", "Al 2.52 -2.70 1.27", "Al 2.52 1.27 -2.70"]}, "Bader_charges_and_volumes_in_PBEsol": "Ag -1.43 e and 23.5 Å³; Al +0.19 e and 18.3 Å³"}, "hop": {"largest_moves_between_its_ends": "Al by (0.0, 1.9, -1.9) Å", "barrier_eV": {"PBEsol": 0.59, "r²SCAN": 0.76, "RPBE": 0.6}, "migration_dipole_eV": {"PBEsol": [4.6, 0.3, 0.3, 0.5, -0.2, -0.2], "r²SCAN": [5.5, 0.5, 0.5, 0.1, -0.1, -0.1], "RPBE": [4.3, 0.4, 0.4, 0.5, -0.1, -0.1]}, "migration_volume_Å3": {"PBEsol": 3.4, "r²SCAN": 3.8, "RPBE": 3.5}, "slopes_of_the_barrier": {"meV_per_%_of_biaxial_strain": {"(1 1 1)": {"PBEsol": -17, "r²SCAN": -28, "RPBE": -16}, "(1 -1 -1)": {"PBEsol": -8, "r²SCAN": -22, "RPBE": -9}, "(1 1 -1), (1 -1 1)": {"PBEsol": -26, "r²SCAN": -27, "RPBE": -24}}, "meV_per_%_of_strain_under_uniaxial_stress": {"[1 0 0]": {"PBEsol": -44, "r²SCAN": -52, "RPBE": -40}, "[0 1 0], [0 0 1]": {"PBEsol": 14, "r²SCAN": 15, "RPBE": 13}}}, "classical_rates_with_an_assumed_prefactor_of_1e13_per_s": {"at_400_°C": {"log10_of_hops_per_s": {"PBEsol": 8.6, "r²SCAN": 7.3, "RPBE": 8.5}, "factor_at_1_GPa_of_pressure": {"PBEsol": 0.7, "r²SCAN": 0.66, "RPBE": 0.68}, "range_of_the_methods_in_decades": 1.3}}}, "agreement_of_the_methods": "Each of the defect's volumes and slopes has 3 methods. Of the 8 that aren't close to zero, they differ on the sign of 1 (the volume of the saddle), and their range is a median 32% of the largest size.", "series_in_PBEsol": {"hydrostatic_pressure": {"volume_change_%": [-1.5, 0.0, 1.5], "pressure_GPa": [1.28, 0.0, -1.19], "lowest_form": {"mean_distance_from_Ag_to_its_11_nearest_Al_Å": [2.819, 2.833, 2.847], "mean_distance_from_an_empty_site_of_Al_to_its_neighbours_Å": [2.775, 2.789, 2.803]}, "saddle": {"mean_distance_from_Ag_to_its_10_nearest_Al_Å": [2.773, 2.787, 2.8], "mean_distance_from_an_empty_site_of_Al_to_its_neighbours_less_any_that_has_left_its_site_Å": [2.833, 2.847, 2.862]}, "barrier_eV": [0.617, 0.591, 0.566]}, "biaxial_strain_on_(1 1 1)_unless_another_is_named": {"strain_%": [-2.0, -1.0, 0.0, 1.0, 2.0], "stress_GPa": [-3.16, -1.48, 0.0, 1.28, 2.36], "volume_change_per_unit_strain": 1.12, "lowest_form": {"plane": ["(1 -1 -1)", "(1 -1 -1)", null, "(1 1 1)", "(1 1 1)"], "mean_distance_from_Ag_to_its_11_nearest_Al_Å": [2.814, 2.823, 2.833, 2.844, 2.854], "mean_distance_from_an_empty_site_of_Al_to_its_neighbours_Å": [2.766, 2.777, 2.789, 2.8, 2.811]}, "saddle": {"plane": ["(1 -1 -1)", "(1 -1 -1)", null, "(1 1 -1)", "(1 1 -1)"], "mean_distance_from_Ag_to_its_10_nearest_Al_Å": [2.765, 2.776, 2.787, 2.795, 2.803], "mean_distance_from_an_empty_site_of_Al_to_its_neighbours_less_any_that_has_left_its_site_Å": [2.828, 2.837, 2.847, 2.86, 2.873]}, "barrier_eV": [0.608, 0.6, 0.591, 0.561, 0.528]}, "uniaxial_stress_along_[1 0 0]_unless_another_is_named": {"strain_%": [-1.0, 0.0, 1.0], "stress_GPa": [-0.74, 0.0, 0.73], "volume_change_per_unit_strain": 0.3, "lowest_form": {"direction": ["[0 0 1]", null, "[1 0 0]"], "mean_distance_from_Ag_to_its_11_nearest_Al_Å": [2.828, 2.833, 2.834], "mean_distance_from_an_empty_site_of_Al_to_its_neighbours_Å": [2.785, 2.789, 2.791]}, "saddle": {"direction": ["[0 1 0]", null, "[1 0 0]"], "mean_distance_from_Ag_to_its_10_nearest_Al_Å": [2.785, 2.787, 2.791], "mean_distance_from_an_empty_site_of_Al_to_its_neighbours_less_any_that_has_left_its_site_Å": [2.843, 2.847, 2.849]}, "barrier_eV": [0.583, 0.591, 0.552]}}, "run_times": ["PBEsol relaxation and search for lower states of the perfect supercell, in the DFT code (108 atoms): 37 s on 16 vCPUs (AMD EPYC).", "PBEsol relaxation and search for lower states, in the DFT code, in which at least one calculation stopped for want of memory (107 atoms): 511 s on 16 vCPUs (AMD EPYC 9755).", "PBEsol relaxation and search for lower states, in the DFT code (107 atoms): 355 s on 32 vCPUs (Intel Xeon).", "PBEsol relaxations and searches for lower states under strain of the perfect supercell, in the DFT code, 7 runs (108 atoms): 57 to 334 s each on 16 vCPUs (AMD EPYC, Intel Xeon).", "PBEsol relaxations and searches for lower states under strain, in the DFT code, in which at least one calculation stopped for want of memory, 3 runs (107 atoms): 164 to 797 s each on 16 vCPUs (AMD EPYC, Intel Xeon).", "PBEsol relaxations and searches for lower states under strain, in the DFT code, 3 runs (107 atoms): 505 to 1,308 s each on 32 vCPUs (AMD EPYC 9755, Intel Xeon).", "PBEsol saddle search, in the DFT code (107 atoms): 264 s on 16 vCPUs (AMD EPYC 9755).", "PBEsol saddle search and search for lower states, in the DFT code, in which at least one calculation stopped for want of memory (107 atoms): 314 s on 16 vCPUs (Intel Xeon).", "PBEsol saddle search and search for lower states, in the DFT code (107 atoms): 457 s on 32 vCPUs (Intel Xeon).", "PBEsol saddle searches and searches for lower states under strain, in the DFT code, in which at least one calculation stopped for want of memory, 3 runs (107 atoms): 395 to 634 s each on 16 vCPUs (Intel Xeon).", "PBEsol saddle searches and searches for lower states under strain, in the DFT code, in which at least one calculation stopped for want of memory, 3 runs (107 atoms): 227 to 893 s each on 32 vCPUs (AMD EPYC, Intel Xeon).", "PBEsol saddle searches and searches for lower states under strain, in the DFT code, 3 runs (107 atoms): 378 to 1,496 s each on 32 vCPUs (AMD EPYC, Intel Xeon).", "r²SCAN relaxation and search for lower states of the perfect supercell, in the DFT code (108 atoms): 38 s on 16 vCPUs (AMD EPYC).", "r²SCAN relaxation and search for lower states, in the DFT code (107 atoms): 706 s on 16 vCPUs (Intel Xeon).", "r²SCAN saddle search and search for lower states, in the DFT code, in which at least one calculation stopped for want of memory (107 atoms): 704 s on 16 vCPUs (Intel Xeon).", "r²SCAN saddle search and search for lower states, in the DFT code (107 atoms): 377 s on 32 vCPUs (AMD EPYC).", "RPBE relaxation and search for lower states of the perfect supercell, in the DFT code (108 atoms): 37 s on 16 vCPUs (AMD EPYC).", "RPBE relaxation and search for lower states, in the DFT code (107 atoms): 548 s on 16 vCPUs (Intel Xeon).", "RPBE saddle search and search for lower states, in the DFT code, in which at least one calculation stopped for want of memory (107 atoms): 393 s on 16 vCPUs (Intel Xeon).", "RPBE saddle search and search for lower states, in the DFT code (107 atoms): 553 s on 32 vCPUs (Intel Xeon)."]}